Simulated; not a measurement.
{"series": "Ions by the loss of CO from FeI2(CO)ₙ, in the gas", "what_changes": "the number of CO ligands, n", "about": "These values are gathered from the members' own records, and the series may have further members that aren't given here. A pair of members is compared in the methods that have both. The methods disagree on it if two put it in opposite orders, each by more than any stated margin, and it's otherwise too close to tell if one is within that margin. Signs are counted likewise. A percentage is null where the mean size is within the margin. Agreement between methods doesn't show that they're right.", "quantities": [{"quantity": "the threshold at 0 K of dissociative ionisation, in eV", "methods_and_checks": ["A threshold is the least energy that an electron has to bring for the parts at rest, with no barrier or resonance calculated, and a negative one means that the step gives out energy. Single points in PySCF, in a triple-zeta basis with diffuse functions (quadruple zeta for CCSD(T)), on ωB97X-D3(BJ) structures, with a shared spin–orbit shift and, unless the value is vertical, zero-point energy. A member may never have been made. Each ion has the lowest form that any start reached. Other isomers weren't searched for, and may lie lower. The check that follows covers only the members that are marked as within it. On 16 measured thresholds of dissociative ionisation (of halomethanes, three hydrides and three carbonyls), ωB97M-V is off by a mean of 0.25 eV (2.1%), which passes the limit of 3% that was set beforehand, as do its trends."], "members": [{"member": "e⁻ + FeI2(CO) → FeI2⁺ + CO + 2 e⁻", "note": "The quartet of FeI2⁺ lies too close to its sextet to be sure of its spin.", "ωB97M-V": 10.07, "PBE0-D3(BJ)": 9.78, "r²SCAN-D4": 9.51, "B2GP-PLYP-D3(BJ)": 9.72, "CCSD(T)": 9.72}, {"member": "e⁻ + FeI2(CO)2 → FeI2(CO)⁺ (rearranged) + CO + 2 e⁻", "note": "FeI2(CO)⁺ has 1 new I–I contact at a bonding distance (3.16 Å). So this value isn't comparable with an intact ion's. The methods disagree on the spin of FeI2(CO)2: the triplet is lower in r²SCAN-D4, by up to 0.05 eV. The relaxed FeI2(CO)2 is taken as the quintet in every method. In ωB97M-V, FeI2(CO)⁺ is a mixture of spins (⟨S²⟩ is 4.52, against 3.75 for a pure quartet), and no energy is corrected for that.", "ωB97M-V": 9.5, "PBE0-D3(BJ)": 9.52, "r²SCAN-D4": 9.71, "B2GP-PLYP-D3(BJ)": 9.51, "CCSD(T)": 9.61}, {"member": "e⁻ + FeI2(CO)3 → FeI2(CO)2⁺ (rearranged) + CO + 2 e⁻", "note": "FeI2(CO)2⁺ has 1 new I–I contact at a bonding distance (3.16 Å). So this value isn't comparable with an intact ion's. The methods disagree on the spin of FeI2(CO)3: the singlet is lower in r²SCAN-D4 and B2GP-PLYP-D3(BJ), by up to 0.29 eV. The relaxed FeI2(CO)3 is taken as the triplet in every method. The quintet of FeI2(CO)3 lies too close to its triplet to be sure of its spin. Its own record has more doubts.", "ωB97M-V": 8.8, "PBE0-D3(BJ)": 8.98, "r²SCAN-D4": 9.49, "B2GP-PLYP-D3(BJ)": 8.98}, {"member": "e⁻ + FeI2(CO)4 → FeI2(CO)3⁺ (rearranged) + CO + 2 e⁻", "note": "FeI2(CO)3⁺ has 1 new I–I contact at a bonding distance (3.04 Å). So this value isn't comparable with an intact ion's. The methods disagree on the spin of FeI2(CO)3⁺: the quartet is lower in ωB97M-V, by up to 0.06 eV. The relaxed FeI2(CO)3⁺ is taken as the doublet in every method. The sextet of FeI2(CO)3⁺ lies too close to its doublet to be sure of its spin. Its own record has more doubts.", "ωB97M-V": 9.7, "PBE0-D3(BJ)": 9.77, "r²SCAN-D4": 10.24, "B2GP-PLYP-D3(BJ)": 10.22}], "agreement": {"margin": 0.05, "all methods": {"on_each_member's_sign": {"agree": 4, "disagree": 0}, "on_each_pair's_order": {"agree": 3, "disagree": 2, "too_close_to_tell": 1}}, "PBE0-D3(BJ) against ωB97M-V": {"on_each_member's_sign": {"agree": 4, "disagree": 0}, "on_each_pair's_order": {"agree": 5, "disagree": 0, "too_close_to_tell": 1}, "mean_difference": -0.005, "mean_absolute_difference_as_percent_of_the_mean_size": 1.5, "mean_absolute_difference_in_changes_between_members_as_percent_of_their_mean_size": 36.4}, "r²SCAN-D4 against ωB97M-V": {"on_each_member's_sign": {"agree": 4, "disagree": 0}, "on_each_pair's_order": {"agree": 3, "disagree": 2, "too_close_to_tell": 1}, "mean_difference": 0.22, "mean_absolute_difference_as_percent_of_the_mean_size": 5.3, "mean_absolute_difference_in_changes_between_members_as_percent_of_their_mean_size": 101.7}, "B2GP-PLYP-D3(BJ) against ωB97M-V": {"on_each_member's_sign": {"agree": 4, "disagree": 0}, "on_each_pair's_order": {"agree": 5, "disagree": 1}, "mean_difference": 0.09, "mean_absolute_difference_as_percent_of_the_mean_size": 2.8, "mean_absolute_difference_in_changes_between_members_as_percent_of_their_mean_size": 69.3}, "CCSD(T) against ωB97M-V": {"on_each_member's_sign": {"agree": 2, "disagree": 0}, "on_each_pair's_order": {"agree": 1, "disagree": 0}, "mean_difference": -0.12, "mean_absolute_difference_as_percent_of_the_mean_size": 2.4, "mean_absolute_difference_in_changes_between_members_as_percent_of_their_mean_size": 80.7}}}, {"quantity": "the threshold at 0 K of dissociative attachment, with the electron on what remains, in eV", "methods_and_checks": ["A threshold is the least energy that an electron has to bring for the parts at rest, with no barrier or resonance calculated, and a negative one means that the step gives out energy. Single points in PySCF, in a triple-zeta basis with diffuse functions (quadruple zeta for CCSD(T)), on ωB97X-D3(BJ) structures, with a shared spin–orbit shift and, unless the value is vertical, zero-point energy. A member may never have been made. Each ion has the lowest form that any start reached. Other isomers weren't searched for, and may lie lower. Thresholds of attachment aren't checked against measurements."], "members": [{"member": "e⁻ + FeI2(CO) → FeI2⁻ + CO", "ωB97M-V": -1.99, "PBE0-D3(BJ)": -1.58, "r²SCAN-D4": -1.47, "B2GP-PLYP-D3(BJ)": -1.9, "CCSD(T)": -1.7}, {"member": "e⁻ + FeI2(CO)2 → FeI2(CO)⁻ + CO", "note": "The methods disagree on the spin of FeI2(CO)2: the triplet is lower in r²SCAN-D4, by up to 0.05 eV. The relaxed FeI2(CO)2 is taken as the quintet in every method. In the reference determinant of B2GP-PLYP-D3(BJ), FeI2(CO)⁻ is a mixture of spins (⟨S²⟩ is 4.12, against 3.75 for a pure quartet), which makes B2GP-PLYP-D3(BJ) less sure.", "ωB97M-V": -2.2, "PBE0-D3(BJ)": -2.14, "r²SCAN-D4": -2.2, "B2GP-PLYP-D3(BJ)": -2.43, "CCSD(T)": -2.2}, {"member": "e⁻ + FeI2(CO)3 → FeI2(CO)2⁻ + CO", "note": "The methods disagree on the spin of FeI2(CO)3: the singlet is lower in r²SCAN-D4 and B2GP-PLYP-D3(BJ), by up to 0.29 eV. The relaxed FeI2(CO)3 is taken as the triplet in every method. The quintet of FeI2(CO)3 lies too close to its triplet to be sure of its spin. Its own record has more doubts.", "ωB97M-V": -2.66, "PBE0-D3(BJ)": -2.52, "r²SCAN-D4": -2.37, "B2GP-PLYP-D3(BJ)": -2.4}, {"member": "e⁻ + FeI2(CO)4 → FeI2(CO)3⁻ + CO", "ωB97M-V": -2.11, "PBE0-D3(BJ)": -2.18, "r²SCAN-D4": -2.19, "B2GP-PLYP-D3(BJ)": -2.59}], "agreement": {"margin": 0.05, "all methods": {"on_each_member's_sign": {"agree": 4, "disagree": 0}, "on_each_pair's_order": {"agree": 3, "disagree": 2, "too_close_to_tell": 1}}, "PBE0-D3(BJ) against ωB97M-V": {"on_each_member's_sign": {"agree": 4, "disagree": 0}, "on_each_pair's_order": {"agree": 5, "disagree": 0, "too_close_to_tell": 1}, "mean_difference": 0.135, "mean_absolute_difference_as_percent_of_the_mean_size": 7.6, "mean_absolute_difference_in_changes_between_members_as_percent_of_their_mean_size": 72.4}, "r²SCAN-D4 against ωB97M-V": {"on_each_member's_sign": {"agree": 4, "disagree": 0}, "on_each_pair's_order": {"agree": 5, "disagree": 0, "too_close_to_tell": 1}, "mean_difference": 0.182, "mean_absolute_difference_as_percent_of_the_mean_size": 9.9, "mean_absolute_difference_in_changes_between_members_as_percent_of_their_mean_size": 99.5}, "B2GP-PLYP-D3(BJ) against ωB97M-V": {"on_each_member's_sign": {"agree": 4, "disagree": 0}, "on_each_pair's_order": {"agree": 3, "disagree": 2, "too_close_to_tell": 1}, "mean_difference": -0.09, "mean_absolute_difference_as_percent_of_the_mean_size": 11.8, "mean_absolute_difference_in_changes_between_members_as_percent_of_their_mean_size": 121.0}, "CCSD(T) against ωB97M-V": {"on_each_member's_sign": {"agree": 2, "disagree": 0}, "on_each_pair's_order": {"agree": 1, "disagree": 0}, "mean_difference": 0.145, "mean_absolute_difference_as_percent_of_the_mean_size": 6.9, "mean_absolute_difference_in_changes_between_members_as_percent_of_their_mean_size": 138.1}}}]}